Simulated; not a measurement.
{"formula": "C7H5F2NO2", "space_group": "P2_12_12_1", "property": "electric field gradients and quadrupole couplings", "method": {"name": "r²SCAN+rVV10", "program": "dft", "known_error": "In our tests on 74 crystals, 83 quadrupole couplings of various elements lay typically 10% from the measured ones, and within 25% four times in five, though small ones can be far off."}, "notes": ["The gradients are for atoms at rest. Vzz is the tensor's principal value of largest size. A coupling is the size of eQVzz/h, for the isotope's tabulated quadrupole moment Q (Stone, IAEA, INDC(NDS)-0833, 2021). A site's number counts its element's sites in the structure's order.", "Our tests had no ²H, and no ¹⁴N in a molecule. Where water or a CH₃, NH₃ or NH₄ group turns, a measured coupling is an average, and can be far smaller.", "The remaining notes are on the crystal's structure and ground state.", "In a crystal of molecules, the gap in r²SCAN+rVV10 was typically 35 to 45% narrower than by G₀W₀ in our tests."], "caution": "Some of these results are doubtful; see the notes after them.", "structure": {"cell": {"a": 5.053, "b": 5.439, "c": 23.953}, "sites": [["C", "4a", 0.0328, 0.1201, 0.1493], ["C", "4a", -0.0244, 0.4509, 0.3936], ["C", "4a", 0.1388, 0.7319, 0.8499], ["C", "4a", 0.1512, 0.6136, 0.3079], ["C", "4a", 0.1523, 0.5627, 0.8068], ["C", "4a", 0.1759, 0.2739, 0.3931], ["C", "4a", 0.2083, 0.1019, 0.4406], ["H", "4a", -0.044, 0.7401, 0.5148], ["H", "4a", -0.0164, 0.8689, 0.8505], ["H", "4a", 0.0124, 0.5641, 0.7725], ["H", "4a", 0.1674, 0.9659, 0.0728], ["H", "4a", 0.2001, 0.5738, 0.0473], ["O", "4a", 0.0683, 0.9617, 0.9574], ["O", "4a", 0.0017, 0.9183, 0.5166], ["N", "4a", -0.0141, 0.0199, 0.4641], ["F", "4a", 0.1338, 0.7812, 0.267], ["F", "4a", 0.2188, 0.2963, 0.15]], "relaxed_in": "r²SCAN+rVV10", "starting_structure": "a measured one from the Crystallography Open Database"}, "values": {"sites": {"C1": {"Vzz_1e21_V_per_m2": 4.19, "asymmetry": 0.83}, "C2": {"Vzz_1e21_V_per_m2": 2.61, "asymmetry": 0.3}, "C3": {"Vzz_1e21_V_per_m2": 2.88, "asymmetry": 0.12}, "C4": {"Vzz_1e21_V_per_m2": 4.12, "asymmetry": 0.94}, "C5": {"Vzz_1e21_V_per_m2": 2.32, "asymmetry": 0.29}, "C6": {"Vzz_1e21_V_per_m2": 1.82, "asymmetry": 0.68}, "C7": {"Vzz_1e21_V_per_m2": 3.11, "asymmetry": 0.52}, "H1": {"Vzz_1e21_V_per_m2": 2.8, "asymmetry": 0.2, "isotope": "2H", "quadrupole_coupling_size_MHz": 0.193, "highest_NQR_line_MHz": 0.155}, "H2": {"Vzz_1e21_V_per_m2": 2.88, "asymmetry": 0.06, "isotope": "2H", "quadrupole_coupling_size_MHz": 0.199, "highest_NQR_line_MHz": 0.152}, "H3": {"Vzz_1e21_V_per_m2": 2.87, "asymmetry": 0.06, "isotope": "2H", "quadrupole_coupling_size_MHz": 0.198, "highest_NQR_line_MHz": 0.152}, "H4": {"Vzz_1e21_V_per_m2": 2.68, "asymmetry": 0.08, "isotope": "2H", "quadrupole_coupling_size_MHz": 0.185, "highest_NQR_line_MHz": 0.143}, "H5": {"Vzz_1e21_V_per_m2": 3.02, "asymmetry": 0.23, "isotope": "2H", "quadrupole_coupling_size_MHz": 0.209, "highest_NQR_line_MHz": 0.168}, "O1": {"Vzz_1e21_V_per_m2": -12.7, "asymmetry": 0.73, "isotope": "17O", "quadrupole_coupling_size_MHz": 7.86, "highest_NQR_line_MHz": 2.17}, "O2": {"Vzz_1e21_V_per_m2": 24.3, "asymmetry": 0.75, "isotope": "17O", "quadrupole_coupling_size_MHz": 15.0, "highest_NQR_line_MHz": 4.15}, "N": {"Vzz_1e21_V_per_m2": -10.7, "asymmetry": 0.98, "isotope": "14N", "quadrupole_coupling_size_MHz": 5.29, "highest_NQR_line_MHz": 5.26}, "F1": {"Vzz_1e21_V_per_m2": 27.7, "asymmetry": 0.17}, "F2": {"Vzz_1e21_V_per_m2": 28.1, "asymmetry": 0.16}}}, "ground_state": {"method": "r²SCAN+rVV10", "program": "dft", "energy_above_hull_meV_per_atom": 380, "magnetic_order": "none"}, "notes_on_the_results": {"notes": ["By Löwdin's projections, N's p orbital along the axis of Vzz holds 1.60 electrons, and the two across it 1.12 each on average. These counts move charge from anions to cations, so they compare only between sites with like neighbours, and to about 0.03 electron. In our tests such counts followed large changes of a gradient, but not always those of about 10%.", "Where the asymmetry is near 1, Vzz's sign and axis say little.", "The remaining notes are on the crystal's structure and ground state.", "The crystal's relaxation moved far from the starting structure.", "Its volume ends 10% smaller and its cell's c ends 9% shorter than in the measured structure from which it began. The calculation leaves out thermal and zero-point expansion."]}, "run_times": {"this_property": ["r²SCAN+rVV10 single point with electric field gradients (68 atoms, 60 k-points): 46 s on 16 vCPUs (Intel Xeon).", "r²SCAN+rVV10 single point (68 atoms, 60 k-points): 79 s on 16 vCPUs (Intel Xeon).", "Together these used 33 vCPU-minutes."]}}